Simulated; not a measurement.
{"formula": "Na2InPuI6", "space_group": "R3", "property": "effective masses", "method": {"name": "r²SCAN+rVV10 without spin–orbit coupling or phonons, as the bare bands' conductivity masses, averaged over each edge's carriers at 300 K", "program": "The DFT code and BoltzTraP2 26.3.1", "known_error": "We have no test on magnets or on bands as narrow as its electrons', whose masses depend strongly on the functional, and whose real carriers often hop as small polarons."}, "notes": ["A carrier's mass is the harmonic mean over directions.", "The distance to the next band is the least at one k-point, among the states within 0.1 eV of the edge.", "The masses are averaged over magnetic domains.", "A density-of-states mass is that of one band with both spins which would hold as many carriers.", "The moments are held in their order, which a real crystal may have lost at 300 K. Another order, even of nearly the same energy, can halve or double a heavy mass.", "In reality an actinide's 5f bands are much changed by spin–orbit coupling and by correlation, which are left out, so the figures for any edge that is made of them are only a rough guide.", "Coordinates of k are in the reciprocal axes of the conventional cell.", "The remaining notes are on the crystal's structure and ground state.", "A partly filled 5f shell has several states in r²SCAN, and a calculation can end in one that is up to 0.1 eV per atom above the lowest, with another gap and another ranking of the magnetic orders.", "r²SCAN puts the filled 5f levels of plutonium too high and the empty ones too low, so the real gap may be much wider than r²SCAN's, as it was by 1.5 to 2 eV in our tests of three dioxides.", "r²SCAN+rVV10 can choose the wrong magnetic order, or give one to a crystal that really has none."], "caution": "Some of these results are doubtful; see the notes after them.", "values": {"electron_mass_mₑ": 20, "electron_masses_by_direction_mₑ": {"in the ab plane": 22, "along c": 16}, "electron_density_of_states_mass_mₑ": 11, "effective_density_of_conduction_states_at_300_K_per_cm3": 9.3e+20, "conduction_bottom_at": "zone-boundary point k = (0, 0.5, 1)", "distance_to_the_next_conduction_band_of_its_spin_eV": 0.0, "distance_to_the_conduction_bottom_of_the_other_spin_eV": 1.72, "hole_mass_mₑ": 1.7, "hole_masses_by_direction_mₑ": {"in the ab plane": 1.6, "along c": 1.9}, "hole_density_of_states_mass_mₑ": 2.0, "effective_density_of_valence_states_at_300_K_per_cm3": 7.1e+19, "valence_top_at": "near k = (0.3, −0.01, 0.48)", "distance_to_the_next_valence_band_of_its_spin_eV": 0.09, "distance_to_the_valence_top_of_the_other_spin_eV": 0.17}, "structure": {"cell": {"a": 7.972, "c": 22.133}, "sites": [["Na", "3a", 0, 0, 0], ["Na", "3a", 0, 0, 0.4878], ["In", "3a", 0, 0, 0.1843], ["Pu", "3a", 0, 0, 0.6729], ["I", "9b", 0.003, 0.3409, 0.4148], ["I", "9b", 0.0118, 0.6316, 0.2519]], "relaxed_in": "r²SCAN+rVV10", "starting_structure": "a calculated one from the Alexandria database"}, "ground_state": {"method": "r²SCAN+rVV10", "program": "dft", "energy_above_hull_meV_per_atom": 37, "magnetic_order": "ferromagnetic", "kind_of_order_is_decided_in_this_method": false}, "notes_on_the_results": {"notes": ["HSE06 puts the valence top at zone-boundary point k = (0, 0, 1.5), so the holes' masses may differ from these.", "The gap of these bands, 0.84 eV, is well under HSE06's, 2.06, so their edges may be other states than the real ones, or have other shapes.", "The remaining notes are on the crystal's structure and ground state.", "The ground state's moments on plutonium are the spins alone, without the orbital moments that spin–orbit coupling brings. The real moments on plutonium, and their order, may be quite different, or they may vanish.", "The magnetic order is undecided, since the lowest states are too close to rank with confidence.", "The gap depends on the order: in r²SCAN+rVV10 and on the same k-points, another state, with opposed spins and no net moment, has a gap that is 0.07 eV wider.", "A distortion to a lower symmetry shifts atoms by up to 0.03 Å, which is averaged out in the structure that is given."]}, "run_times": {"this_property": ["r²SCAN+rVV10 single point with band energies, 6 runs (10 atoms, 120 k-points, spin-polarised): from 4.0 min (bands at 85 k-points) to 11 min (bands at 320 k-points) on 16 vCPUs, summing to 46 min.", "BoltzTraP2, band interpolation and Boltzmann transport (10 atoms, 7 bands, 588 irreducible k-points): 8 s on 4 vCPUs (Intel Xeon).", "Together these used 12 vCPU-hours."]}}